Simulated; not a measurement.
{"material": "amorphous Si₀.₇La₀.₃O₁.₈₅ on monolayer WS₂", "family": "amorphous insulators on monolayer channels", "design": {"channel": "WS2", "host": "Si", "guest": "La", "share": 0.3, "nitrogen": 0}, "what": "one periodic stack of amorphous Si₀.₇La₀.₃O₁.₈₅ and monolayer WS₂, with two interfaces", "formula": "La12W12H8O78S24Si28", "method": "A stack is periodic, with one perfect trigonal prismatic sheet of 12 formula units between the two faces of a film of the insulator. The film was melted and quenched alone by the learned potential PET-MAD, with every mass set to 25 u, and four hydrogens on each face, which extra anions balance (two H₂O in an oxide). Restraints kept it within 21 Å, the anions apart, and each hydrogen on an anion near its face. That potential, with D3's dispersion, laid the sheet on the film and set the stack's height. Then r²SCAN+rVV10 relaxed its atoms for up to about eight steps at Γ, and r²SCAN at one other k-point lined up the sheet and the film's middle by the potentials at their atoms. The insulator's edges are medians over 6 cells of the glass alone, which PET-MAD quenched and r²SCAN relaxed. They are from PBE0 with 1/ε∞ of exact exchange, in one snapshot of PET-MAD's zero-point and 300 K vibrations. The sheet is cut from the 2H crystal, as r²SCAN+rVV10 relaxes that. Its edges are the free sheet's in HSE06, each moved as spin–orbit coupling moves r²SCAN's. The code is our DFT code, but for the crystal, the spin–orbit shifts and the glass's ε∞, which are VASP's.", "check_against_measurements": {"summary": "This method failed its check, against 20 barriers for holes by photoemission on MoS₂ and WS₂ of one or more layers. A change of insulator was 1.31 eV off (root mean square), where 0.5 was allowed and predicting no change gives 1.28. The values were 1.0 eV off, and the worst, one each of TiO₂ and ZnO, 2.5 eV. Three changes of channel on silica were 0.95 eV off, against 0.57. Six conduction edges by internal photoemission were from 0.4 eV too low to 1.4 eV too high. These figures are from before hydrogen was tethered to the anions in the melt. The channel's gap, which the barrier for electrons subtracts, is unchecked, as are the density, the permittivity and the bonds.", "properties": {}}, "caveats": ["The barriers rest on the dipoles of the film's faces, which the potential and the assumed amount of hydrogen set, and the standard errors leave that out. The potential feels no long-range field, and nothing keeps a film unpolarised. So a stack's barriers are for the film's middle, between faces whose own can differ by 2 eV. An insulator that is grown on a sheet may meet it quite differently, and its screening of the sheet's gap isn't included.", "A stack has a gap if r²SCAN gives it over 0.3 eV at its one k-point. The others are averaged in, and the mean is unsound if they are the majority.", "By our own rule, a cell is partly crystallised if its cations' strongest Bragg peak is over half a perfect crystal's. Glassy ones have 0.15 to 0.4 of it, and some lie between.", "The hybrid's gaps of these glasses can miss those of real films by about 2 eV either way. Silica's is 9.9 eV against a measured 8.9 (Afanas'ev and Stesmans, 2000).", "The quick quench leaves defects in some films, such as molecules of water, or silicon with under four anions."], "against_photoemission": "This very pair wasn't compared. In the check's SiO₂ on monolayer WS₂, the barrier for holes is 0.97 eV above one group's measured value. In the check's SiO₂ on multilayer WS₂, the insulator's conduction edge over the channel's valence edge is 0.59 eV above one group's measured value, and the barrier for holes is 0.85 eV above one group's measured value. This design may miss by another amount.", "this_stack": {"electron_barrier_ev": 2.798, "hole_barrier_ev": 3.01, "r2scan_gap_at_one_k_point_ev": 2.476}, "mean_of_all_stacks": {"electron_barrier_ev": 2.603, "hole_barrier_ev": 3.208, "percent_with_a_gap": 100.0}, "partly_crystallised": false, "strongest_bragg_peak_of_the_cations": 0.233, "closest_pair_across_without_hydrogen": {"atoms": "S–O", "angstrom": 2.89}, "hydrogens_on_no_anion": 0, "oxygens_with_two_or_more_hydrogens": 0, "silicons_with_under_four_anions": 0, "quench_ps": 13.8, "structure_from_learned_potential": {"lattice_angstrom": [[10.97, 0.0, 0.0], [-5.485, 9.5, 0.0], [0.0, 0.0, 28.221]], "sites_fractional": [["W", 0.1727, 0.667, 0.0537], ["S", 0.8394, 0.3334, 0.9983], ["S", 0.839, 0.3325, 0.1087], ["W", 0.3388, 0.9996, 0.0534], ["S", 0.0058, 0.6674, 0.999], ["S", 0.0062, 0.6663, 0.1093], ["W", 0.1731, 0.1663, 0.0535], ["S", 0.8397, 0.8323, 0.9981], ["S", 0.8383, 0.8329, 0.109], ["W", 0.3395, 0.4994, 0.0531], ["S", 0.006, 0.1667, 0.9986], ["S", 0.0051, 0.1663, 0.1085], ["W", 0.5063, 0.8329, 0.0529], ["S", 0.1719, 0.5002, 0.9981], ["S", 0.1728, 0.5, 0.1085], ["W", 0.5057, 0.3332, 0.0533], ["S", 0.172, 0.9992, 0.9982], ["S", 0.1731, 0.0005, 0.1091], ["W", 0.6727, 0.6659, 0.0534], ["S", 0.339, 0.3326, 0.9978], ["S", 0.3393, 0.3334, 0.1087], ["W", 0.8385, 0.9984, 0.0532], ["S", 0.5064, 0.6661, 0.9977], ["S", 0.5057, 0.6667, 0.1083], ["W", 0.6728, 0.1656, 0.0532], ["S", 0.3388, 0.8329, 0.998], ["S", 0.3405, 0.8338, 0.1085], ["W", 0.8394, 0.4998, 0.0538], ["S", 0.5061, 0.1663, 0.9982], ["S", 0.5062, 0.1665, 0.1083], ["W", 0.0058, 0.8335, 0.054], ["S", 0.6737, 0.4994, 0.9982], ["S", 0.6725, 0.4993, 0.1089], ["W", 0.0057, 0.3334, 0.0535], ["S", 0.6729, 0.9997, 0.9976], ["S", 0.6722, 0.9985, 0.108], ["O", 0.305, 0.6619, 0.315], ["O", 0.8215, 0.4646, 0.2222], ["Si", 0.6209, 0.1346, 0.6478], ["O", 0.1271, 0.9, 0.4258], ["O", 0.0452, 0.7534, 0.7026], ["La", 0.2544, 0.8391, 0.2927], ["O", 0.2455, 0.328, 0.8501], ["Si", 0.6582, 0.2503, 0.49], ["La", 0.1831, 0.2031, 0.4231], ["O", 0.9966, 0.1229, 0.8875], ["O", 0.9171, 0.041, 0.5319], ["Si", 0.8986, 0.0947, 0.3729], ["O", 0.2131, 0.0798, 0.4938], ["O", 0.8662, 0.6925, 0.4168], ["Si", 0.424, 0.5627, 0.6448], ["O", 0.6562, 0.1254, 0.1975], ["Si", 0.0313, 0.7378, 0.4062], ["O", 0.7729, 0.3121, 0.8786], ["O", 0.3934, 0.7388, 0.7378], ["O", 0.4381, 0.7174, 0.6288], ["O", 0.4898, 0.1578, 0.8824], ["O", 0.029, 0.3649, 0.8535], ["O", 0.0096, 0.773, 0.7933], ["Si", 0.9283, 0.4299, 0.8628], ["O", 0.196, 0.6915, 0.5497], ["O", 0.0443, 0.2464, 0.3674], ["Si", 0.4291, 0.6532, 0.3422], ["Si", 0.0894, 0.8637, 0.7459], ["La", 0.8051, 0.8479, 0.4764], ["O", 0.4756, 0.5365, 0.327], ["O", 0.8297, 0.379, 0.3945], ["O", 0.4726, 0.8514, 0.5467], ["O", 0.3089, 0.2131, 0.6695], ["O", 0.4589, 0.9908, 0.2624], ["O", 0.324, 0.4867, 0.7731], ["La", 0.8979, 0.2101, 0.5746], ["O", 0.2694, 0.4272, 0.6448], ["O", 0.7577, 0.6237, 0.8372], ["O", 0.5327, 0.0541, 0.695], ["O", 0.3854, 0.2854, 0.3703], ["O", 0.0678, 0.1637, 0.62], ["O", 0.6698, 0.7998, 0.5795], ["La", 0.8817, 0.5482, 0.66], ["O", 0.6956, 0.9951, 0.2704], ["O", 0.5221, 0.186, 0.523], ["Si", 0.4101, 0.1509, 0.3721], ["O", 0.355, 0.6648, 0.4821], ["O", 0.3181, 0.2072, 0.5797], ["Si", 0.8766, 0.6204, 0.8018], ["O", 0.3094, 0.8859, 0.4864], ["O", 0.7356, 0.488, 0.3098], ["O", 0.999, 0.553, 0.9023], ["Si", 0.1028, 0.1464, 0.7532], ["O", 0.1281, 0.6074, 0.6421], ["Si", 0.0974, 0.562, 0.5865], ["O", 0.2695, 0.2179, 0.7723], ["O", 0.6231, 0.0036, 0.6156], ["O", 0.8588, 0.9727, 0.3331], ["Si", 0.6802, 0.6533, 0.5876], ["O", 0.3105, 0.0219, 0.3396], ["Si", 0.5531, 0.845, 0.5931], ["Si", 0.3586, 0.146, 0.6249], ["O", 0.7557, 0.5591, 0.7571], ["Si", 0.6415, 0.57, 0.7943], ["O", 0.528, 0.2055, 0.6277], ["O", 0.9201, 0.505, 0.8139], ["O", 0.9531, 0.8018, 0.5158], ["O", 0.504, 0.4129, 0.8039], ["O", 0.2597, 0.9422, 0.749], ["Si", 0.0717, 0.2456, 0.8485], ["Si", 0.4452, 0.6314, 0.7468], ["O", 0.7621, 0.1151, 0.3715], ["O", 0.5863, 0.6755, 0.7798], ["O", 0.0616, 0.6305, 0.4375], ["O", 0.0213, 0.1685, 0.7971], ["O", 0.7962, 0.6777, 0.6261], ["O", 0.3528, 0.5958, 0.3947], ["O", 0.9626, 0.4577, 0.2956], ["Si", 0.6325, 0.1671, 0.861], ["O", 0.8058, 0.3092, 0.518], ["O", 0.9402, 0.5453, 0.582], ["O", 0.6582, 0.3912, 0.4661], ["O", 0.9282, 0.0367, 0.4221], ["Si", 0.7117, 0.2156, 0.3951], ["La", 0.2944, 0.8166, 0.6808], ["O", 0.684, 0.5843, 0.5379], ["Si", 0.2585, 0.9852, 0.4623], ["La", 0.0666, 0.4917, 0.3646], ["O", 0.6563, 0.1486, 0.4474], ["O", 0.5187, 0.536, 0.6066], ["O", 0.6153, 0.1701, 0.8045], ["Si", 0.4099, 0.5821, 0.4477], ["O", 0.1069, 0.2385, 0.7087], ["O", 0.7246, 0.7728, 0.2688], ["O", 0.0946, 0.4226, 0.5698], ["La", 0.465, 0.1574, 0.753], ["Si", 0.3367, 0.3673, 0.8019], ["O", 0.5765, 0.6428, 0.4457], ["O", 0.3274, 0.4152, 0.4632], ["O", 0.7042, 0.2419, 0.2803], ["Si", 0.8059, 0.4149, 0.2784], ["Si", 0.6254, 0.0894, 0.254], ["O", 0.5786, 0.2128, 0.3674], ["La", 0.4647, 0.3579, 0.5229], ["Si", 0.1864, 0.2585, 0.6576], ["La", 0.8925, 0.5668, 0.5009], ["O", 0.5789, 0.7998, 0.3398], ["Si", 0.7131, 0.8853, 0.3028], ["La", 0.6645, 0.4905, 0.383], ["O", 0.0438, 0.9839, 0.7406], ["O", 0.7798, 0.2631, 0.6476], ["O", 0.2675, 0.977, 0.6269], ["La", 0.0761, 0.9888, 0.5663], ["Si", 0.3304, 0.7702, 0.5148], ["O", 0.6458, 0.0348, 0.8808], ["O", 0.3771, 0.1065, 0.4285], ["O", 0.0738, 0.7228, 0.3526], ["O", 0.4898, 0.5847, 0.6972], ["H", 0.7249, 0.2224, 0.1912], ["H", 0.4115, 0.4366, 0.3329], ["H", 0.7523, 0.4867, 0.2108], ["H", 0.7239, 0.6911, 0.2818], ["H", 0.0798, 0.5631, 0.9192], ["H", 0.0117, 0.1452, 0.921], ["H", 0.4793, 0.153, 0.9165], ["H", 0.7378, 0.044, 0.8819]]}, "structure_after_r2scan": {"lattice_angstrom": [[10.97, 0.0, 0.0], [-5.485, 9.5, 0.0], [0.0, 0.0, 28.221]], "sites_fractional": [["W", 0.178, 0.6745, 0.0564], ["S", 0.8447, 0.3406, 0.0007], ["S", 0.8445, 0.3402, 0.1117], ["W", 0.3447, 0.0073, 0.0561], ["S", 0.0112, 0.6754, 0.0012], ["S", 0.0113, 0.6739, 0.1123], ["W", 0.179, 0.1743, 0.0564], ["S", 0.8452, 0.8404, 0.0006], ["S", 0.8439, 0.8403, 0.112], ["W", 0.3451, 0.5073, 0.0561], ["S", 0.0117, 0.1742, 0.0013], ["S", 0.0111, 0.1738, 0.1117], ["W", 0.5117, 0.8404, 0.0558], ["S", 0.1782, 0.5078, 0.0008], ["S", 0.1784, 0.5075, 0.1118], ["W", 0.5114, 0.3406, 0.0558], ["S", 0.1777, 0.0071, 0.0007], ["S", 0.1789, 0.0078, 0.1121], ["W", 0.6782, 0.6739, 0.0561], ["S", 0.3446, 0.3404, 0.0003], ["S", 0.3456, 0.3411, 0.1118], ["W", 0.844, 0.0063, 0.0562], ["S", 0.5117, 0.6737, 0.0003], ["S", 0.5115, 0.674, 0.1116], ["W", 0.6783, 0.1732, 0.0561], ["S", 0.3444, 0.8405, 0.0005], ["S", 0.3454, 0.8411, 0.1118], ["W", 0.8449, 0.5073, 0.0563], ["S", 0.5115, 0.1735, 0.0004], ["S", 0.5115, 0.1742, 0.1113], ["W", 0.0114, 0.841, 0.0567], ["S", 0.6788, 0.5075, 0.0004], ["S", 0.6776, 0.5069, 0.1116], ["W", 0.0112, 0.3412, 0.0563], ["S", 0.6784, 0.0068, 0.0003], ["S", 0.6778, 0.006, 0.1114], ["O", 0.3002, 0.6652, 0.3129], ["O", 0.7892, 0.4407, 0.2201], ["Si", 0.6185, 0.1327, 0.6482], ["O", 0.125, 0.8992, 0.4261], ["O", 0.0462, 0.7431, 0.7041], ["La", 0.2507, 0.8464, 0.2918], ["O", 0.2435, 0.3239, 0.8492], ["Si", 0.656, 0.2487, 0.4881], ["La", 0.1812, 0.2082, 0.4211], ["O", 0.9998, 0.1177, 0.8885], ["O", 0.9132, 0.0389, 0.5317], ["Si", 0.8938, 0.0933, 0.3709], ["O", 0.2113, 0.0846, 0.4926], ["O", 0.8649, 0.6924, 0.4172], ["Si", 0.4231, 0.5581, 0.6446], ["O", 0.6636, 0.1393, 0.1977], ["Si", 0.0301, 0.7378, 0.406], ["O", 0.7745, 0.3145, 0.8828], ["O", 0.395, 0.7335, 0.7365], ["O", 0.4349, 0.7117, 0.6288], ["O", 0.4909, 0.1565, 0.8746], ["O", 0.0186, 0.3496, 0.8506], ["O", 0.0065, 0.7707, 0.7946], ["Si", 0.9315, 0.4257, 0.8656], ["O", 0.1933, 0.6874, 0.5454], ["O", 0.0388, 0.2463, 0.3658], ["Si", 0.4251, 0.654, 0.3386], ["Si", 0.0891, 0.8551, 0.7467], ["La", 0.8052, 0.8456, 0.4747], ["O", 0.4704, 0.539, 0.3207], ["O", 0.8273, 0.3776, 0.3921], ["O", 0.4697, 0.8472, 0.5467], ["O", 0.3074, 0.2102, 0.6691], ["O", 0.4587, 0.9922, 0.261], ["O", 0.3242, 0.4796, 0.7712], ["La", 0.9011, 0.214, 0.5729], ["O", 0.2673, 0.4249, 0.6469], ["O", 0.7551, 0.6218, 0.8393], ["O", 0.5325, 0.0601, 0.6967], ["O", 0.388, 0.2947, 0.3698], ["O", 0.0657, 0.1621, 0.6206], ["O", 0.6676, 0.797, 0.5806], ["La", 0.8851, 0.5428, 0.6575], ["O", 0.6944, 0.9914, 0.266], ["O", 0.5209, 0.1848, 0.5217], ["Si", 0.4075, 0.1568, 0.3706], ["O", 0.3618, 0.6762, 0.4774], ["O", 0.3159, 0.2021, 0.5793], ["Si", 0.8749, 0.6181, 0.8044], ["O", 0.312, 0.8934, 0.4862], ["O", 0.7264, 0.4847, 0.3083], ["O", 0.0124, 0.54, 0.9069], ["Si", 0.1039, 0.1379, 0.7529], ["O", 0.1334, 0.6094, 0.6387], ["Si", 0.1028, 0.559, 0.5835], ["O", 0.271, 0.2114, 0.7722], ["O", 0.6125, 0.9954, 0.6178], ["O", 0.8561, 0.973, 0.3307], ["Si", 0.6764, 0.6489, 0.5861], ["O", 0.3038, 0.031, 0.3377], ["Si", 0.5492, 0.8403, 0.5934], ["Si", 0.3569, 0.1425, 0.6249], ["O", 0.755, 0.553, 0.7597], ["Si", 0.64, 0.5653, 0.796], ["O", 0.5262, 0.2016, 0.6266], ["O", 0.9238, 0.5089, 0.819], ["O", 0.9529, 0.8004, 0.5161], ["O", 0.5027, 0.408, 0.8058], ["O", 0.2588, 0.9315, 0.7516], ["Si", 0.0697, 0.2363, 0.8479], ["Si", 0.4465, 0.6259, 0.7457], ["O", 0.756, 0.1116, 0.3694], ["O", 0.5849, 0.6695, 0.7801], ["O", 0.0595, 0.6286, 0.4364], ["O", 0.021, 0.1536, 0.7977], ["O", 0.7934, 0.6679, 0.6235], ["O", 0.3519, 0.5928, 0.3913], ["O", 0.9564, 0.462, 0.2918], ["Si", 0.6429, 0.1703, 0.8609], ["O", 0.8047, 0.3058, 0.5154], ["O", 0.9405, 0.5298, 0.5797], ["O", 0.6569, 0.3904, 0.4649], ["O", 0.9246, 0.036, 0.4202], ["Si", 0.7077, 0.2144, 0.3928], ["La", 0.296, 0.8142, 0.6804], ["O", 0.6793, 0.585, 0.5353], ["Si", 0.2573, 0.9895, 0.4615], ["La", 0.0621, 0.4928, 0.3607], ["O", 0.6513, 0.147, 0.4451], ["O", 0.515, 0.5308, 0.6054], ["O", 0.643, 0.178, 0.8042], ["Si", 0.4109, 0.5856, 0.4446], ["O", 0.1057, 0.2328, 0.7097], ["O", 0.725, 0.77, 0.2675], ["O", 0.1067, 0.422, 0.5677], ["La", 0.4655, 0.1435, 0.7603], ["Si", 0.3356, 0.3617, 0.8012], ["O", 0.5773, 0.6455, 0.4421], ["O", 0.3276, 0.4204, 0.462], ["O", 0.703, 0.2365, 0.2829], ["Si", 0.7952, 0.409, 0.2777], ["Si", 0.6254, 0.0895, 0.2531], ["O", 0.5746, 0.2136, 0.366], ["La", 0.4598, 0.3537, 0.5215], ["Si", 0.185, 0.2553, 0.6583], ["La", 0.8912, 0.5657, 0.4997], ["O", 0.5754, 0.8009, 0.337], ["Si", 0.7107, 0.8839, 0.3002], ["La", 0.661, 0.4905, 0.3822], ["O", 0.047, 0.9771, 0.7386], ["O", 0.7786, 0.2592, 0.6466], ["O", 0.2663, 0.9732, 0.6278], ["La", 0.0743, 0.989, 0.5656], ["Si", 0.3314, 0.7734, 0.5125], ["O", 0.6449, 0.0347, 0.8832], ["O", 0.3725, 0.1111, 0.4269], ["O", 0.0701, 0.7246, 0.3519], ["O", 0.4942, 0.5811, 0.6964], ["H", 0.7113, 0.2411, 0.1955], ["H", 0.4095, 0.4393, 0.3278], ["H", 0.7319, 0.4812, 0.2124], ["H", 0.7013, 0.6788, 0.2799], ["H", 0.1004, 0.554, 0.9189], ["H", 0.0124, 0.1429, 0.9218], ["H", 0.4602, 0.1418, 0.9071], ["H", 0.7299, 0.0296, 0.8825]]}, "definitions": "The barrier for holes is the channel's valence edge less the insulator's, and that for electrons is the insulator's conduction edge less the channel's. By our own rule, the glass's valence edge passes over one filled level for every 20 anions, which in oxides usually puts it 0.2 to 0.7 eV under the highest, and with nitrogen can put it further. Its conduction edge passes over up to as many empty levels that are spread over fewer than ten atoms.", "run_times": ["r²SCAN and HSE06 on the channel in our DFT code, 2 runs (3 to 12 atoms): 22 to 28 s each on 16 vCPUs (AMD EPYC, Intel Xeon).", "melt, quench and vibrations of the glass with PET-MAD, 6 runs (114 atoms): 1,766 to 1,977 s each on 4 vCPUs (AMD EPYC).", "r²SCAN relaxation of the glass in our DFT code, 6 runs (114 atoms): 134 to 541 s each on 16 vCPUs (AMD EPYC, Intel Xeon).", "levels of the glass in our DFT code, once with HSE06 and twice with dielectric-dependent PBE0, 6 runs (114 atoms): 305 to 503 s each on 16 vCPUs (AMD EPYC, Intel Xeon).", "melt and quench of the film with PET-MAD, 16 runs (126 atoms): 1,915 to 2,377 s each on 4 vCPUs (AMD EPYC).", "relaxation of the sheet on the film with PET-MAD and D3, 16 runs (162 atoms): 507 to 675 s each on 4 vCPUs (AMD EPYC).", "r²SCAN+rVV10 relaxation of the stack in our DFT code, 16 runs (162 atoms): 67 to 186 s each on 16 vCPUs (AMD EPYC, Intel Xeon)."]}